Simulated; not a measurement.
{"formula": "ZnCrPuO6", "space_group": "P-31c", "property": "relaxed structure and formation energy", "method": {"name": "r²SCAN+U (U = 1 eV on Cr and 1 eV on Pu)", "program": "dft", "known_error": "On 18 oxides and halides of Np and Pu in our tests, each left out of the fit of its elements' energies, it missed measured formation enthalpies by 0.04 eV per atom on average, but, partly against estimated enthalpies, it put some halides 0.05 to 0.27 too low."}, "notes": ["A learned potential took the relaxation's first steps, and DFT finished it. No distortion of lower symmetry was looked for, except any that an order of spins or orbitals brings, so the crystal may be unstable against one.", "The values with spin–orbit coupling rest on a further run, with no atom moved and the spins started along c. All the others leave it out.", "The hull is built from a list of measured and predicted phases of these elements, in the same method. Most of those were relaxed by a learned potential and then loosely by DFT, which in a few left the potential's cell as it was.", "The energies of the metals with a U, and of O₂, F₂ and Cl₂, each have a shift that is fitted to measured formation enthalpies.", "The density takes Pu's mass number as 244.", "The formation energy is relative to hcp Zn, Cr's fitted energy, Pu's fitted energy and O₂'s fitted energy.", "Our list of phases has no other structure of this formula, so none was compared.", "The moments on plutonium are the spins alone, without the orbital moment, which opposes the spin and is usually as large or larger. The real moments on plutonium, and their order, may be quite different, or they may vanish.", "Plutonium has no stable isotope, so this crystal is radioactive.", "The formation energy isn't corrected for spin–orbit coupling.", "In our tests on oxides, the gap in r²SCAN with a U missed measured ones by 0.5 eV on average, and was about as often too wide as too narrow.", "r²SCAN+U can choose the wrong magnetic order, or give one to a crystal that really has none."], "caution": "Some of these results are doubtful; see the notes after them.", "values": {"formation_energy_eV_per_atom": -2.087, "energy_above_hull_meV_per_atom": 251, "band_gap_eV": 0.81, "gap_is_direct": true, "least_direct_gap_eV": 0.81, "density_g_per_cm3": 7.41, "volume_Å3_per_atom": 11.39, "magnetic_order": "ferromagnetic", "kind_of_order_is_decided_in_this_method": true, "net_moment_μB_per_formula_unit": 4.0, "band_gap_with_spin_orbit_eV": 0.71, "dimensions_of_bonding": 3, "is_polar": false, "nearest_neighbours_Å": {"Cr–O": 1.96, "Pu–O": 2.02, "Zn–O": 2.13}, "neighbours": {"Zn": "6 O at 2.13 Å [ZnO₆ octahedron]", "Cr": "6 O at 1.96 Å [CrO₆ octahedron, angles 85 to 94°]", "Pu": "6 O at 2.02 Å [PuO₆ octahedron, angles 82 to 95°]", "O": "1 Cr at 1.96 Å, 1 Pu at 2.02 Å and 1 Zn at 2.13 Å"}, "shortest_distances_of_other_pairs_Å": {"Cr–Pu": 2.97, "Zn–Cr": 3.72, "Zn–Pu": 3.72}, "lowest_mixture_of_other_formulas": [{"formula": "ZnCrO4", "space_group": "Cmcm", "share_of_atoms": 0.667, "formation_energy_eV_per_atom": -1.701, "structure_is_from": "the Materials Project"}, {"formula": "PuO2", "space_group": "Fm-3m", "share_of_atoms": 0.333, "formation_energy_eV_per_atom": -3.613, "structure_is_from": "the Materials Project"}], "energy_above_that_mixture_meV_per_atom": 251}, "structure": {"cell": {"a": 5.153, "c": 8.918}, "sites": [["Zn", "2b", 0, 0, 0], ["Cr", "2c", "1/3", "2/3", 0.25], ["Pu", "2d", "2/3", "1/3", 0.25], ["O", "12i", 0.0084, 0.3487, 0.1321]], "relaxed_in": "r²SCAN+U (U = 1 eV on Cr and 1 eV on Pu)", "before_relaxation": {"source": "a calculated one from the Alexandria database", "space_group": "P-31c", "cell": {"a": 5.23, "c": 9.077}, "sites": [["Zn", "2b", 0, 0, 0], ["Cr", "2c", "1/3", "2/3", 0.25], ["Pu", "2d", "2/3", "1/3", 0.25], ["O", "12i", 0.0023, 0.3461, 0.1327]]}}, "notes_on_the_results": {"notes": ["Through its 6 O, Zn shares corners with 6 Cr and 6 Pu. Through its 6 O, Cr shares edges with 3 Pu, and corners with 6 Zn. Through its 6 O, Pu shares edges with 3 Cr, and corners with 6 Zn.", "Occupations of the d and f shells' natural orbitals, out of 1 for each spin, with U = 1 eV on Cr and 1 eV on Pu: Cr, majority 0.94 × 2, 0.91, 0.34 × 2 and minority 0.26 × 2, 0.11 × 2, 0.10; Pu, majority 0.99, 0.58 × 2, 0.51, 0.26 × 2, 0.24 and minority 0.34, 0.30 × 2, 0.16 × 2, 0.15, 0.01. These 5f orbitals are found without spin–orbit coupling, which would mix them, so the real states are combinations of them.", "The electrons with a U may settle in several states, and this is the lowest that a search found in this cell.", "The band gap is direct, at Γ. Both edges of the gap belong to the majority spin."]}, "run_times": {"relaxation_and_ground_state": ["The learned potential PET-OMat, first guess at the structure, which DFT may not use (18 atoms): 11 s on 4 vCPUs (Intel Xeon).", "r²SCAN+U single point, 14 runs (18 atoms): from 18 s (48 k-points, spin-polarised, light settings) to 99 s (75 k-points, light settings) on 4 vCPUs (Intel Xeon), summing to 9.5 min.", "r²SCAN+U single point, 14 runs (spin-polarised): from 19 s (36 atoms, 50 k-points, light settings) to 79 s (72 atoms, 24 k-points, light settings) on 16 vCPUs, summing to 10 min.", "r²SCAN+U single point (72 atoms, 96 k-points, spin-polarised): 8.5 min on 32 vCPUs (Intel Xeon).", "r²SCAN+U search for the lowest filling of the orbitals, 2 runs (18 atoms, 18 k-points, spin-polarised, light settings): 16 s to 3.1 min each on 4 vCPUs (Intel Xeon).", "r²SCAN+U relaxation, 4 runs (spin-polarised): from 48 s (18 atoms, 144 k-points, 2 steps) to 24 min (72 atoms, 36 k-points, 11 steps) on 16 vCPUs (Intel Xeon), summing to 29 min.", "r²SCAN+U single point with band energies, 2 runs (18 atoms, 384 k-points, spin-polarised): 43 s (bands at 9 k-points) and 49 s (bands at 72 k-points) on 16 vCPUs (Intel Xeon).", "r²SCAN+U single point with band energies (18 atoms, 75 k-points, bands at 15 k-points, spin-polarised): 44 s on 4 vCPUs (Intel Xeon).", "r²SCAN+U+SOC single point with band energies (18 atoms, 75 k-points, bands at 15 k-points): 99 s on 16 vCPUs (Intel Xeon).", "Together these used 17 vCPU-hours."]}}